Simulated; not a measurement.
{"formula": "VRh3", "space_group": "Pm-3m", "property": "surface energy and work function", "of": {"face": "(1 1 0)", "termination": "half a plane of Rh, with VRh at 1.33 Å beneath it as cut"}, "method": {"name": "r²SCAN on a slab", "program": "dft", "known_error": "In our r²SCAN tests, work functions were 0.2 eV too low on average and up to 0.7 (37 faces of 16 crystals), and five elements' mean surface energies within 21% of measurement; compounds' are untested."}, "notes": ["The surface stress is rough: in our test on one face of a metal, it went from 0.8 to 1.9 N/m with the mesh and the thickness.", "The cut leaves half of one plane on each side, and a face that ends in a whole plane can have very different values.", "The cut breaks 29.8 Rh–Rh (2.67 Å) and 29.8 V–Rh (2.67 Å) bonds per nm², for the two new faces together.", "The slab is bare and stoichiometric. A learned potential (PET-OMat) chose its cut and starting positions, from which r²SCAN relaxed it. A reconstruction may have been missed, and no other thickness was tried.", "The remaining notes are on the crystal's structure and ground state.", "A real form can lie above another if it is made at high pressure or temperature. DFT can also misrank two forms, as r²SCAN puts rutile above anatase, and hcp Co above bcc."], "caution": "The crystal's structure or ground state is in some doubt; see the notes after the results.", "structure": {"cell": {"a": 3.774}, "sites": [["V", "1a", 0, 0, 0], ["Rh", "3c", 0, 0.5, 0.5]], "relaxed_in": "r²SCAN", "starting_structure": "a measured one from the Crystallography Open Database", "slab": {"atoms": 48, "thickness_A": 16.0, "surface_cell": {"a": 5.34, "b": 7.55, "gamma": 90.0}}}, "values": {"surface_energy_J_per_m2": 2.82, "work_function_eV": 4.29, "tensile_surface_stress_averaged_over_directions_N_per_m": 1.1, "outer_atoms_move_out_from_slab_middle_A": {"Rh": -0.13}}, "ground_state": {"method": "r²SCAN", "program": "dft", "energy_above_hull_meV_per_atom": 9, "magnetic_order": "none"}, "notes_on_the_results": {"notes": ["Another cut of this face gives 2.75 J/m², as the mean of its two sides.", "The remaining notes are on the crystal's structure and ground state.", "The crystal lies 9 meV per atom above another structure of this formula, one from the Materials Project in space group P6_3/mmc."]}, "run_times": {"this_property": ["The learned potential PET-OMat, first guess at the structure, which DFT may not use (4 atoms): 8 s on 4 vCPUs (Intel Xeon).", "The learned potential PET-OMat, screening and relaxations of candidate slabs, 3 runs (at most 112 atoms): from 23 s (1 face) to 84 s (8 faces) on 16 vCPUs, summing to 2.3 min.", "r²SCAN relaxation in a fixed cell, 4 runs (cell with vacuum): from 92 s (28 atoms, 49 k-points, 4 steps) to 3.7 min (48 atoms, 35 k-points, 5 steps) on 16 vCPUs (AMD EPYC), summing to 9.4 min.", "r²SCAN single point, 3 runs (cell with vacuum): from 15 s (28 atoms, 121 k-points) to 2.7 min (48 atoms, 88 k-points) on 16 vCPUs (AMD EPYC), summing to 3.6 min.", "r²SCAN single point, 5 runs: from 18 s (4 atoms, 4,050 k-points) to 92 s (8 atoms, 2,200 k-points) on 4 vCPUs (AMD EPYC), summing to 4.2 min.", "Together these used 4.4 vCPU-hours.", "These runs were for 4 cuts of its faces together."]}}